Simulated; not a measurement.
{"formula": "Sc2Ti2GeSi", "space_group": "P4mm", "property": "vacancy", "of": {"defect": "Ti vacancy", "charge": 0}, "method": {"name": "r²SCAN supercell, relaxed in a fixed cell", "program": "dft", "known_error": "In 25 pure metals the vacancy's energy was 0.3 eV from the measured one on average and up to 1.1 eV off; no alloy or metallic compound was checked, and of magnetic compounds only two oxides, whose O vacancies were 0.3 and 0.9 eV too high."}, "notes": ["It is in an antiferromagnetic supercell of 96 atoms that repeats every 11.0 Å.", "In the compound the chemical potential of Ti is at most its element's, and wherever it is lower, the vacancy costs less by as much.", "The remaining notes are on the crystal's structure and ground state.", "r²SCAN can give a metal moments that are too large, or that the real one lacks, and can choose the wrong order."], "structure": {"cell": {"a": 3.895, "c": 7.277}, "sites": [["Sc", "1a", 0, 0, 0], ["Sc", "1b", 0.5, 0.5, 0.3059], ["Ti", "2c", 0.5, 0, 0.6576], ["Ge", "1a", 0, 0, 0.3937], ["Si", "1b", 0.5, 0.5, 0.9122]], "relaxed_in": "r²SCAN", "starting_structure": "a calculated one from the Open Quantum Materials Database"}, "values": {"formation_energy_with_its_atom_put_in_its_element_eV": 2.44, "the_same_with_no_atom_moved_eV": 2.64, "element_as": "ω-Ti (space group P6/mmm, lower in r²SCAN than its usual form)", "change_of_net_moment_muB": 1.1}, "ground_state": {"method": "r²SCAN", "program": "dft", "energy_above_hull_meV_per_atom": 0, "magnetic_order": "antiferromagnetic"}, "notes_on_the_results": {"notes": ["Relaxing moves the nearest atoms: 2 Si by 0.06 Å outwards; 2 Ge by 0.05 Å outwards; 4 Ti by 0.12 Å inwards; 4 Sc by 0.04 Å inwards.", "A learned potential (PET-OMat) gave DFT its first guess, and found no other low minimum by pushing the atoms around this vacancy."]}, "run_times": {"this_property": ["The learned potential PET-OMat, relaxations of a supercell with a vacancy (95 atoms, 1 defect position): 33 s on 16 vCPUs (AMD EPYC).", "r²SCAN relaxation in a fixed cell, 2 runs (8 k-points, spin-polarised): 2.3 min (95 atoms, 4 steps) and 4.0 min (96 atoms, 3 steps) on 16 vCPUs.", "r²SCAN single point, 3 runs (spin-polarised): from 36 s (12 atoms, 768 k-points) to 33 min (95 atoms, 96 k-points) on 16 vCPUs, summing to 35 min.", "r²SCAN single point (12 atoms, 64 k-points, spin-polarised): 29 s on 4 vCPUs (Intel Xeon).", "Together these used 11 vCPU-hours.", "Its runs, timed or not, include those on the perfect crystal, but not any shared ones behind its element's energy."]}}